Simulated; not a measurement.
{"formula": "Ti4InGa5", "space_group": "P4/m", "property": "optical response and colour of a metal", "method": {"name": "r²SCAN", "program": "dft", "known_error": "In our tests on 21 metals, its reflectance near 633 nm missed the measured one by 4 percentage points in the median, but by 19 to 28 in copper, TiN and AuAl₂, and in an earlier test by 38 in VN."}, "notes": ["The spectrum is that of independent particles, without local fields or spin–orbit coupling. The free electrons' damping isn't calculated, but taken as 0.1 eV. The transitions between bands are smeared by 0.1 eV, and their lifetimes, which would smooth peaks and dips, are left out.", "A reflectance is a flat surface's at normal incidence, and the colour is that of its mirror reflection in daylight. They and ε are means over polarisations. The film is free-standing and has that mean ε, and the sunlight is AM1.5G. The sphere is far smaller than the wavelength, and a value for a range is a mean over photon energy.", "The lowest plasmon is taken as the first energy at which ε₁ rises through zero with an ε₂ under 2, or under 5 if that zero is sharp. The strongest peak of energy loss can lie far higher. Over 8 eV ε₁ often grazes zero, so the plasmon can be many eV wide, and another zero could have counted. Its energy hasn't been tested against measurement."], "values": {"unscreened_plasma_energy_of_free_electrons_eV": 3.31, "least_unscreened_plasma_energy_over_polarisations_eV": 2.77, "polarisation_of_plasmon_and_onset": "across c", "lowest_plasmon_eV": 15.44, "interband_onset_eV": null, "reflectance_percent": {"450 nm": 50, "550 nm": 50, "633 nm": 50, "650 nm": 51}, "permittivity_at_633_nm": {"ε1": 4.1, "ε2": 19}, "interband_ε2": {"0.5 eV": 59, "0.75 eV": 35, "1 eV": 27, "1.25 eV": 28, "1.5 eV": 24, "2 eV": 19, "3 eV": 15, "5 eV": 19}, "colour_CIELAB": {"L*": 76, "a*": 0, "b*": 0, "C*": 0}, "sunlight_absorbed_by_an_opaque_piece_percent": 46, "daylight_through_a_10_nm_film_percent": 23, "width_of_hyperbolic_range_eV": 0.0, "absorption_of_a_small_sphere_in_water_um2_per_um3": {"400 to 700 nm": 13, "700 to 1350 nm": 5.2}, "mean_interband_ε2_from_800_to_2500_nm": 32}, "structure": {"cell": {"a": 6.344, "c": 4.023}, "sites": [["Ti", "4j", 0.132, 0.3117, 0], ["In", "1b", 0, 0, 0.5], ["Ga", "1c", 0.5, 0.5, 0], ["Ga", "4k", 0.1853, 0.5985, 0.5]], "relaxed_in": "r²SCAN", "starting_structure": "a calculated one from the Open Quantum Materials Database"}, "ground_state": {"method": "r²SCAN", "program": "dft", "energy_above_hull_meV_per_atom": 25, "magnetic_order": "none"}, "notes_on_the_results": {"notes": ["The free electrons' plasma energy is 3.31 eV (3.5 across c and 2.8 along c). The plasmon is given for light polarised across c, where the crystal conducts best. That polarisation's ε₁ first rises through zero at 0.97 eV, but with an ε₂ of 28 that is too damped to count as a plasmon. The lowest zero that is sharp, or has little loss, is the plasmon at 15.44 eV.", "Up to 8 eV, the mean ε₂ of the transitions between bands has a local peak of 19 at 5.0 eV. For light polarised across c, the ε₂ of the transitions between bands is already over 1 at 0.3 eV, the lowest energy that is looked at, so no onset is given. A clear window, in which it stays under 1 just above the plasmon, is looked for only where the plasmon lies under 5 eV.", "At 633 nm, depending on the polarisation, it reflects 52% across c and 47% along c, a contrast of 4 points by the unrounded values.", "The absorption of a small sphere of it in water has no strong, clear peak between 0.5 and 5 eV, but rises to 28 μm² per μm³ by 5 eV. The sphere's plasmon needs ε₁ near −3.5 and a small ε₂.", "From 0.64 eV to 0.97 eV, ε₁ is negative for one polarisation and positive for another, and that is the widest of several such stretches. But to count as hyperbolic it has to be larger in size than ε₂ in both, and no such range is 0.05 eV wide. Within that stretch it comes nearest at 0.87 eV, where ε is −4.1 + 31i across c and 4.2 + 33i along c."]}, "run_times": {"this_property": ["r²SCAN single point with independent-particle optics (10 atoms, 350 k-points, 175-point k-mesh for the optics, 134 bands, k·p interpolation between the k-points): 53 s on 4 vCPUs (AMD EPYC)."]}}